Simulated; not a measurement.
{"formula": "Rb2TiO3", "space_group": "Cmcm", "property": "band gap", "method": {"name": "HSE06, without phonons or spin–orbit coupling, but for the values that name the coupling", "program": "dft"}, "notes": ["Coordinates of k are in the reciprocal axes of the conventional cell."], "values": {"band_gap_eV": 5.23, "gap_type": "direct", "valence_top_at": "zone-boundary point k = (1, 0, 0)", "conduction_bottom_at": "zone-boundary point k = (1, 0, 0)", "least_direct_gap_eV": 5.23, "band_gap_with_spin_orbit_eV": 5.23}, "structure": {"cell": {"a": 10.479, "b": 7.288, "c": 5.482}, "sites": [["Rb", "8g", 0.1618, 0.1496, 0.25], ["Ti", "4c", 0, 0.581, 0.25], ["O", "4c", 0, 0.8234, 0.25], ["O", "8e", 0.3795, 0, 0]], "relaxed_in": "r²SCAN", "starting_structure": "a calculated one from the Open Quantum Materials Database"}, "ground_state": {"method": "r²SCAN", "program": "dft", "energy_above_hull_meV_per_atom": 0, "band_gap_eV": 4.03, "magnetic_order": "none"}, "notes_on_the_results": {"notes": ["Spin–orbit coupling doesn't change the gap in r²SCAN on this structure, and so is taken not to change HSE06's."], "on_the_method": {"known_error": "In our tests on 35 oxides of early transition metals to which it gave over 4 eV, HSE06's gap was always wider than the measured one, mostly an edge of absorption, by 1.0 eV on average."}}, "run_times": {"this_property": ["HSE06 single point with band energies (12 atoms, 36 k-points, bands at 5 k-points): 22 s on 16 vCPUs (Intel Xeon).", "r²SCAN+SOC single point with band energies (12 atoms, 75 k-points, with a search for the band edges over many further k-points): 13 s on 16 vCPUs (Intel Xeon).", "Together these used 9.3 vCPU-minutes.", "Of these, the runs added for a study of the band edges with spin–orbit coupling (methods run: r²SCAN+SOC) used 3.5 vCPU-minutes.", "A calculation may also rest on runs that weren't added for it."]}}